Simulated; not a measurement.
{"formula": "PbTbCuSe3", "space_group": "Pnma", "property": "elastic stiffness", "method": {"name": "r²SCAN, from the stresses under strains of about 1% with the atoms relaxed, at 0 K", "program": "our DFT code", "known_error": "In our tests of r²SCAN on semiconductors and insulators without moments, the bulk modulus was typically 6% from the measured one (167 crystals), and the shear modulus 4%, mostly too high (57)."}, "notes": ["The constants are the independent ones, in Voigt's notation, with x along a and y in the plane of a and b.", "The first three moduli are a polycrystal's, as Hill's means of Reuss's and Voigt's bounds, and they give the sound speeds and the Debye temperature. The hydrostatic bulk modulus is a single crystal's, in the limit of zero pressure. The minimum conductivity is Cahill's estimate of what vibrations alone would carry in the same solid fully disordered, at high temperature, and isn't the crystal's.", "An elastically stable crystal can still have unstable vibrations.", "With 4f held in the core, any softening from those electrons' order or their response to a strain is left out. In our tests on 19 such crystals of trivalent lanthanides, eight of them elements, the bulk modulus was typically 4% from the measured one.", "The values leave out spin–orbit coupling.", "The remaining notes are on the crystal's structure and ground state.", "Tb is calculated as trivalent, with its 4f electrons held in the core, so their moment and levels are left out. Its PAW file is pslibrary's, regenerated with an added f projector that was set by agreement with VASP.", "r²SCAN puts Cu's and Ag's filled d levels too high, so such a compound's gap is typically 0.6 to 1.1 eV too narrow, and can close.", "With spin–orbit coupling a gap in r²SCAN is usually too narrow, so it needn't be nearer the real one than the gap without.", "The ground state's values with spin–orbit coupling are our DFT code's without it, plus the changes that VASP finds in r²SCAN, since our DFT code can't add it with our PAW files that hold 4f electrons in the core."], "caution": "The crystal's structure or ground state is in some doubt; see the notes after the results.", "values": {"bulk_modulus_GPa": 52.0, "shear_modulus_GPa": 25.7, "young_modulus_GPa": 66.1, "poisson_ratio": 0.29, "elastically_stable": true, "elastic_constants_GPa": {"C11": 98.6, "C12": 23.7, "C13": 34.5, "C22": 110, "C23": 36.5, "C33": 73.3, "C44": 31.4, "C55": 15.9, "C66": 25.4}, "density_g_per_cm3": 7.55, "hydrostatic_bulk_modulus_GPa": 51.6, "bulk_modulus_bounds_GPa": [51.6, 52.3], "shear_modulus_bounds_GPa": [24.3, 27.0], "universal_anisotropy_index": 0.56, "bulk_over_shear_modulus": 2.02, "young_moduli_along_x_y_z_GPa": [81.9, 90.9, 53.6], "linear_compressibilities_along_x_y_z_per_TPa": [6.03, 5.06, 8.29], "longitudinal_sound_speed_km_per_s": 3.38, "transverse_sound_speed_km_per_s": 1.84, "mean_sound_speed_km_per_s": 2.06, "debye_temperature_K": 211, "minimum_lattice_thermal_conductivity_W_per_m_K": 0.47}, "measured": ["Measured on CuTbPbSe3 (orthorhombic): density 7.651 g/cm³ (calculated from X-ray cell)."], "structure": {"cell": {"a": 10.653, "b": 4.06, "c": 13.563}, "sites": [["Pb", "4c", 0.2207, 0.25, 0.004], ["Tb", "4c", 0.4792, 0.25, 0.2422], ["Cu", "4c", 0.2648, 0.25, 0.7217], ["Se", "4c", 0.0914, 0.25, 0.606], ["Se", "4c", 0.2334, 0.25, 0.3294], ["Se", "4c", 0.4525, 0.25, 0.6155]], "relaxed_in": "r²SCAN", "starting_structure": "a calculated one from the Materials Project"}, "ground_state": {"method": "r²SCAN", "program": "our DFT code", "energy_above_hull_meV_per_atom": 0, "magnetic_order_without_4f_moments": "none"}, "notes_on_the_results": {"notes": ["The remaining notes are on the crystal's structure and ground state.", "The ground state's band edges weren't searched for again with spin–orbit coupling, so its gap with that may be too wide."]}, "run_times": {"this_property": ["Our DFT code, r²SCAN relaxation in a fixed cell for the elastic constants, 7 runs (24 atoms, 40 k-points): from 20 s (4 steps) to 1.8 min (6 steps) on 16 vCPUs, summing to 7.9 min."]}}